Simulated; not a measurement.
{"formula": "Sr3In2Ga2", "space_group": "C2/m", "property": "electric field gradients and quadrupole couplings", "method": {"name": "r²SCAN", "program": "dft", "known_error": "In our tests on 74 crystals, 83 quadrupole couplings of various elements lay typically 10% from the measured ones, and within 25% four times in five, though small ones can be far off."}, "notes": ["The gradients are for atoms at rest. Vzz is the tensor's principal value of largest size. A coupling is the size of eQVzz/h, for the isotope's tabulated quadrupole moment Q (Stone, IAEA, INDC(NDS)-0833, 2021). A site's number counts its element's sites in the structure's order.", "Spin–orbit coupling is left out, which can move the gradients at and beside In. In our tests it moved some heavy elements' by next to nothing, and Bi's in Bi₂Se₃ by over half."], "caution": "Some of these results are doubtful; see the notes after them.", "values": {"sites": {"Sr1": {"Vzz_1e21_V_per_m2": -2.54, "asymmetry": 0.55, "isotope": "87Sr", "quadrupole_coupling_size_MHz": 18.8, "highest_NQR_line_MHz": 3.05}, "Sr2": {"Vzz_1e21_V_per_m2": -2.54, "asymmetry": 0.42, "isotope": "87Sr", "quadrupole_coupling_size_MHz": 18.8, "highest_NQR_line_MHz": 3.08}, "In": {"Vzz_1e21_V_per_m2": -12.3, "asymmetry": 0.92, "isotope": "115In", "quadrupole_coupling_size_MHz": 229, "highest_NQR_line_MHz": 35.4}, "Ga": {"Vzz_1e21_V_per_m2": 4.3, "asymmetry": 0.49, "Vzz_axis": "at 80° to its shortest bond (to Ga)", "isotope": "69Ga", "quadrupole_coupling_size_MHz": 17.8, "highest_NQR_line_MHz": 9.24}}}, "structure": {"cell": {"a": 12.406, "b": 4.335, "c": 8.949, "beta": 115.31}, "sites": [["Sr", "2a", 0, 0, 0], ["Sr", "4i", 0.1939, 0, 0.6525], ["In", "4i", 0.4782, 0, 0.6651], ["Ga", "4i", 0.3003, 0, 0.0627]], "relaxed_in": "r²SCAN", "starting_structure": "a calculated one from the Alexandria database"}, "ground_state": {"method": "r²SCAN", "program": "dft", "energy_above_hull_meV_per_atom": 18, "magnetic_order": "none"}, "notes_on_the_results": {"notes": ["By Löwdin's projections, Ga's p orbital along the axis of Vzz holds 0.80 electrons, and the two across it 0.77 each on average. These counts move charge from anions to cations, so they compare only between sites with like neighbours, and to about 0.03 electron. In our tests an imbalance of under 0.2 electron followed the gradient poorly.", "At Sr1, Sr2 and In, a coarser mesh of k-points may change the gradient by up to a quarter, or by 0.04 × 10²¹ V/m² where it is small.", "Where the asymmetry is near 1, Vzz's sign and axis say little."]}, "run_times": {"this_property": ["r²SCAN single point with electric field gradients, 2 runs (7 atoms): 18 s (972 k-points) and 28 s (1,920 k-points) on 16 vCPUs (AMD EPYC).", "r²SCAN single point (7 atoms, 450 k-points): 13 s on 16 vCPUs (AMD EPYC).", "Together these used 16 vCPU-minutes."]}}